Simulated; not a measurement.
{"formula": "La3YMn4Si4", "space_group": "P4mm", "property": "orbital make-up of the electronic states", "method": {"name": "r²SCAN, with Löwdin's projections of the states", "program": "our DFT code", "known_error": "In our tests on 61 crystals, our DFT code and VASP agreed within 0.05 eV on a centre and 1 point on a share nine times in ten, but another choice of orbitals often changes a share by 10 to 60% of itself, and typically moves a centre by 0.1 eV, or by 0.3 for an early metal's d and 0.7 for a metal's p."}, "notes": ["Our DFT code projects the states on free atoms' orbitals, made orthogonal by Löwdin's method, and our own script averages over energy, so counts and shares are approximate.", "A shell's centre is the mean energy of the middle 80% of its filled states, over all its element's atoms, and its marks are the means around their 10% and 90% points. Its count includes its share of the bonds, so a formally empty shell has one too.", "Energies are from the Fermi level, and states are counted down to −12 eV, or −17 for La 5d, Y 4d and Si 3p. A shell may have gaps between its marks, so its centre is a mean and needn't be a level. Weight in a distant band can pull a mark far out, and the centre too.", "Densities of states are of both spins, and are converged to about 5%, except beside narrow peaks and in dips. Those at the Fermi level are averaged over about 0.1 eV, so beside a steep edge they take in its tail.", "The rest of the states lies in shells that aren't named, such as most elements' outer s, or in no orbital, as between the atoms. Most metals' empty p shells aren't projected on, so their neighbours' counts and shares take in part of that weight.", "The d shells of La and Y are wide enough to take in part of the neighbours' states, so their weight in the filled states and at the Fermi level can be too high.", "The f shell of La is empty in the free atom, so its count is mixed in from other states, and its weight in the filled states and at the Fermi level depends much on the projection.", "The remaining notes are on the crystal's structure and ground state.", "r²SCAN can give a metal moments that are too large, or that the real one lacks, and can choose the wrong order.", "r²SCAN's large moments on Mn made several metals' volumes over 5% too large in our tests."], "values": {"filled_shells": {"La 5d": {"electrons_per_atom": 2.3, "centre_eV": -2.05, "lower_mark_eV": -6.2, "upper_mark_eV": -0.3}, "La 4f": {"electrons_per_atom": 0.2, "centre_eV": -1.63, "lower_mark_eV": -4.6, "upper_mark_eV": -0.3}, "Y 4d": {"electrons_per_atom": 2.0, "centre_eV": -2.14, "lower_mark_eV": -6.4, "upper_mark_eV": -0.4}, "Mn 3d": {"electrons_per_atom": 5.6, "centre_eV": -3.29, "lower_mark_eV": -4.4, "upper_mark_eV": -1.3}, "Si 3p": {"electrons_per_atom": 3.3, "centre_eV": -2.66, "lower_mark_eV": -4.6, "upper_mark_eV": -1.1}}, "states_at_the_fermi_level_per_eV_per_atom": 0.27, "mean_states_per_eV_per_atom_in_ranges_from_the_fermi_level": {"−1.5 to 0 eV": 0.55, "−0.3 to 0 eV": 0.39, "0 to 0.3 eV": 0.55, "0 to 1.5 eV": 0.96}, "shares_at_the_fermi_level_percent": {"La 5d": 37, "Mn 3d": 31, "Y 4d": 9, "Si 3p": 9, "La 4f": 5, "the rest": 11}, "states_at_the_fermi_level_per_eV_per_atom_of_its_element": {"La 5d": 0.4, "La 4f": 0.051, "Y 4d": 0.29, "Mn 3d": 0.25, "Si 3p": 0.071}}, "structure": {"cell": {"a": 4.152, "c": 14.966}, "sites": [["La", "1a", 0, 0, 0], ["La", "1a", 0, 0, 0.4902], ["La", "1b", 0.5, 0.5, 0.6641], ["Y", "1b", 0.5, 0.5, 0.1613], ["Mn", "2c", 0.5, 0, 0.3203], ["Mn", "2c", 0.5, 0, 0.8331], ["Si", "1a", 0, 0, 0.2187], ["Si", "1a", 0, 0, 0.7348], ["Si", "1b", 0.5, 0.5, 0.419], ["Si", "1b", 0.5, 0.5, 0.9324]], "relaxed_in": "r²SCAN", "starting_structure": "a calculated one from the Materials Project"}, "ground_state": {"method": "r²SCAN", "program": "our DFT code", "energy_above_hull_meV_per_atom": 10, "magnetic_order": "antiferromagnetic"}, "notes_on_the_results": {"notes": ["Within 1.5 eV of the Fermi level the density of states, per eV and atom and averaged over about 0.1 eV, is highest (1.33) at +1.35 eV. Within 1.5 eV of the Fermi level it is lowest (0.27) at the Fermi level."]}, "run_times": {"this_property": ["Our DFT code, r²SCAN single point with density of states (24 atoms, 243 k-points, 768-point k-mesh for the density of states, spin-polarised): 5.5 min on 16 vCPUs (AMD EPYC)."]}}